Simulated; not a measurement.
{"formula": "K2AgAs3Se6", "space_group": "P2_1/c", "property": "point defect", "of": {"defect": "Ba on K's site", "site": ["K", "4e", 0.2813, 0.6331, 0.6133]}, "method": {"name": "HSE06 supercell at one k-point, with the atoms held where r²SCAN+rVV10 left them after a search in PBEsol, and corrected for its size", "program": "VASP 6.6.1, with our DFT code for the band gap and the permittivities, and pydefect 0.10.1 for the correction"}, "notes": ["Charges from +1 to −1 were calculated, in a supercell of 96 atoms whose images lie 14.7 Å apart. There, at one mean-value k-point, away from Γ, VASP relaxed eleven defect structures with PBEsol, and then, with r²SCAN+rVV10, the best at each charge that the defect held. A relaxation stops, often at its first step in the second functional, once it is predicted to gain under 4 meV more in the first or 8 meV in the second, and that gain is counted. One that runs out of steps may have up to 50 meV left. The size correction (after Kumagai and Oba) uses a static permittivity of 8.9 to 11.8 by axis. Of two sites it is on the one that is lowest at a charge of +1, by 0.06 eV in PBEsol. Its other charges were started only there, and on another site its levels may differ.", "Only the nearest neighbours are listed, so longer bonds may be left out.", "The remaining notes are on the crystal's structure and ground state.", "r²SCAN+rVV10 puts Cu's and Ag's filled d levels too high, so such a compound's gap is typically 0.6 to 1.1 eV too narrow, and can close."], "caution": "Some of these results are doubtful; see the notes after them.", "values": {"host_band_gap_eV": 2.14, "stable_charges": [1, 0], "further_charges_may_be_stable": true, "transition_levels": [{"charges": "+1/0", "above_valence_band_eV": null, "below_conduction_band_eV": null}]}, "structure": {"cell": {"a": 12.598, "b": 7.504, "c": 17.93, "beta": 127.96}, "sites": [["K", "4e", 0.0846, 0.1175, 0.2399], ["K", "4e", 0.2813, 0.6331, 0.6133], ["Ag", "4e", 0.0266, 0.0097, 0.4269], ["As", "4e", 0.2816, 0.0919, 0.6575], ["As", "4e", 0.3341, 0.558, 0.3699], ["As", "4e", 0.3863, 0.169, 0.5066], ["Se", "4e", 0.0889, 0.2234, 0.056], ["Se", "4e", 0.1527, 0.6924, 0.229], ["Se", "4e", 0.2158, 0.0943, 0.9196], ["Se", "4e", 0.2522, 0.5844, 0.959], ["Se", "4e", 0.3839, 0.2098, 0.8142], ["Se", "4e", 0.4582, 0.2426, 0.6644]], "relaxed_in": "r²SCAN+rVV10", "starting_structure": "a measured one from the Crystallography Open Database"}, "ground_state": {"method": "r²SCAN+rVV10", "program": "our DFT code", "energy_above_hull_meV_per_atom": 0, "magnetic_order": "none"}, "notes_on_the_results": {"notes": ["VASP then ran HSE06 on two of the defect's structures and on the perfect cell, with the atoms held. Those are the states that were stable in r²SCAN or might become so, and the hybrid hasn't tested any other charge. The valence-band top is the perfect cell's highest level, moved by r²SCAN's step from its k-point to the true top, and the gap of 2.1 eV is HSE06's by our DFT code.", "As the Fermi level rises through the gap, the defect's charge goes from +1 to 0. (+1/0) isn't settled: at a charge of 0, the study in r²SCAN, with self-interaction taken out, traps its electron, and the hybrid binds it less than that study does, and by under 0.6 eV if at all, on a structure from that study. It isn't known whether the defect can turn negative.", "Counting from the valence-band top, the study from r²SCAN+rVV10's energies, in the same gap, has (+1/0) at 1.79 eV. That study's energy at a charge of 0 isn't plain r²SCAN's, whose self-interaction tends to spread a carrier. The trapped electron's energy is taken from its orbital, as calculated in the same structure without that carrier. Not all of that study's levels are settled.", "At a charge of +1, it has 8 Se at 3.33 to 3.68 Å, 1 As at 3.52 Å and 1 Ag at 4.00 Å, where K had 8 Se at 3.32 to 3.74 Å, 1 As at 3.53 Å and 1 Ag at 4.03 Å.", "With self-interaction taken out, the study in r²SCAN traps an electron 0.35 eV from the conduction-band bottom, at a charge of 0. Methods can differ by half an eV or more on such a carrier, even on one structure.", "At a charge of −1 the extra electrons spread widely from each of the search's usual starting structures that settled in PBEsol, whose conduction band lies too low. A DX centre isn't ruled out.", "These further numbers aren't settled. A state at a charge of 0 isn't counted, since a carrier is bound less than in r²SCAN with its self-interaction taken out. If it is counted, then by HSE06's own states, at +1 and 0, (+1/0) lies 0.17 eV below the conduction-band bottom. The energy of so spread an electron depends on the cell. At its one k-point, the perfect crystal's lowest empty level lies 0.08 eV above the conduction-band bottom, and the electron gains up to 0.05 eV by exchange with itself.", "No starting structure put a second electron into the first one's distortion, so a state with two may lie lower than any here, which would deepen its level or add one."], "on_the_method": {"known_error": "Twenty donors' levels were 0.13 eV from measured ones on average, but the eight deeper than 0.1 eV were 0.3 off and the worst 1.2."}}, "run_times": {"this_property": ["Our DFT code, r²SCAN single point, 2 runs (48 atoms): 25 s (12 k-points) and 40 s (32 k-points) on 16 vCPUs (Intel Xeon).", "Our DFT code, r²SCAN single point with band energies, 4 runs (48 atoms): from 31 s (18 k-points, bands at 4 k-points) to 2.2 min (12 k-points, bands at 55 k-points) on 16 vCPUs, summing to 5.6 min.", "Our DFT code, HSE06 single point with band energies (48 atoms, 4 k-points, bands at 3 k-points): 1.8 h on 32 vCPUs (Intel Xeon).", "Our DFT code, r²SCAN DFPT Γ-point phonons, permittivity and Born charges with their ground state (48 atoms, 12 k-points, further k-points of its own for the field's response): 22 min on 16 vCPUs (Intel Xeon).", "pydefect, finite-size charge corrections, 17 runs: 2 to 6 s each on 4 vCPUs (AMD EPYC), summing to 42 s.", "Its runs, timed or not, include those on the perfect crystal, and the semilocal search for the defect's structures."]}}